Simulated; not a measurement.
{"material": "amorphous Si₈₀N₁₁H₉ at 2.501 g/cm³", "family": "covalent amorphous films", "design": {"base": "Si", "second": "H", "second_percent": 9, "third": "N", "third_percent": 11, "fourth": null, "fourth_percent": 0, "packing": 105}, "nominal_atomic_percent": {"H": 9.0, "N": 11.0, "Si": 80.0}, "method": "One cell of this glass, which learned potentials quenched from the melt and DFT then relaxed. One cell's values scatter about the glass's. Springs hindered gas molecules from forming while it was hot, and where there is Si they also hinder any O from bonding to C or H. The density is an input. So fast a quench leaves far more dangling bonds than a real film has, and the composition may really crystallise or unmix. VASP then calculated the cells in r²SCAN+rVV10 at one k-point, without spin. A cell counts as relaxed if no force is over 0.15 eV/Å. A learned potential proposes how the ions follow a strain or a field, and directions in which it slides are pinned. That can leave one cell's modulus a fifth too high. The moduli are Voigt's averages, an upper bound. Neighbours are counted within 0.4 Å of the sum of their covalent radii but not across four-membered rings, and their means are over the atoms other than hydrogen. The mean bond length averages each kind of bond's median, and leaves out bonds to hydrogen. The formation energy is from the elements' crystals and molecules, whose runs had their own cutoff and k-meshes, with no correction. The electrons' responses are plain r²SCAN's. The spectrum is of independent electrons on a finer mesh, with the empty bands raised by HSE06's shift. The index is at 633 nm, from ε∞ in a finite field, with that spectrum's dispersion. A defect's absorption can pull a cell's index below √ε∞.", "check_against_measurements": {"summary": "Against measurements on deposited films, at their measured densities, this method's mean error, and its root-mean-square error in a change, were: Young's modulus 15% high and 31% (9 cases, and 4 with no value); index 31% high and 76% (10 cases, and 7 with no value); dielectric constant κ 4% low and 23% (13 cases, and 1 with no value). Over amorphous materials of all sorts, they were 1% high and 2% for 50 bond lengths, and 1% high and 13% for 53 coordination numbers. The index did no better than predicting no change. No formation energy or thermal conductivity was compared.", "properties": {"Young's modulus": {"bar": "missed, with an error in a change of 31%, against a bar of 22% and 143% for predicting no change", "least_change_taken_as_resolved": "37%"}, "dielectric constant κ": {"bar": "missed, with an error in a change of 23%, against a bar of 15% and 40% for predicting no change", "least_change_taken_as_resolved": "27%"}, "mean bond length": {"bar": "missed, with an error in a change of 2.7% among films, against a bar of 2% and 22% for predicting no change", "least_change_taken_as_resolved": "4%"}, "mean coordination number": {"bar": "missed, with an error in a change of 13% (15% among films), against a bar of 10% and 69% for predicting no change", "least_change_taken_as_resolved": "17%"}}, "failed": {"refractive index": "an error in a change of 76%, against a bar of 3.5% and 18% for predicting no change"}}, "atoms_in_the_cell": {"H": 10, "N": 12, "Si": 88}, "density_g_per_cm3": 2.501, "youngs_modulus_gpa": 121.196, "mean_coordination": 3.88, "mean_bond_length_angstrom": 2.238, "formation_energy_ev_per_atom": 0.079, "pressure_gpa": 2.549, "bulk_modulus_gpa": 81.757, "shear_modulus_gpa": 48.365, "hse06_gap_between_levels_at_gamma_ev": 0.148, "failures": ["It gave no response to a field. Its gap in r²SCAN is under 0.25 eV, which is too narrow for a finite field."], "structure_from_the_learned_potential": {"cubic_cell_side_angstrom": 12.072, "positions_angstrom": {"H": [[5.431, 6.867, 8.365], [2.727, 4.586, 3.22], [3.011, 0.149, 0.696], [5.933, 2.168, 10.963], [4.129, 2.124, 0.369], [11.771, 10.345, 2.61], [10.007, 9.946, 0.067], [4.822, 6.035, 7.132], [1.84, 5.911, 5.084], [0.589, 1.276, 6.291]], "N": [[8.433, 11.156, 9.792], [8.008, 6.472, 5.575], [8.561, 9.048, 4.53], [0.062, 1.268, 3.824], [1.56, 8.583, 2.542], [6.897, 8.505, 6.898], [6.78, 8.289, 9.869], [1.081, 10.373, 0.444], [7.931, 6.205, 8.292], [2.01, 11.407, 2.933], [10.16, 5.119, 6.787], [6.025, 7.998, 4.124]], "Si": [[3.444, 12.021, 2.12], [4.862, 9.232, 3.649], [2.01, 9.32, 11.492], [7.474, 5.391, 11.457], [3.773, 4.429, 10.567], [2.231, 3.519, 2.283], [7.807, 2.754, 2.136], [6.243, 7.174, 2.562], [7.661, 7.789, 11.307], [9.42, 11.638, 2.639], [5.373, 11.119, 8.814], [4.891, 1.22, 11.528], [9.433, 5.592, 2.317], [9.839, 8.591, 11.459], [11.785, 7.457, 4.95], [6.314, 10.153, 6.899], [0.013, 4.23, 11.917], [4.747, 5.301, 5.857], [3.988, 2.091, 3.0], [10.831, 4.357, 3.692], [5.277, 4.948, 0.19], [7.702, 3.032, 6.104], [9.157, 2.838, 4.109], [5.166, 10.328, 1.597], [11.747, 10.711, 5.589], [6.433, 11.998, 0.657], [1.676, 9.782, 9.19], [10.835, 2.533, 0.787], [1.344, 1.5, 10.957], [7.484, 0.174, 8.76], [1.087, 10.181, 2.142], [1.162, 4.071, 6.751], [11.869, 2.161, 7.214], [10.453, 0.881, 4.269], [8.867, 9.364, 2.807], [0.948, 8.888, 6.334], [2.96, 12.057, 5.924], [9.741, 3.22, 9.383], [7.341, 8.026, 5.257], [4.205, 2.985, 8.77], [11.632, 1.481, 9.414], [0.84, 5.592, 8.483], [10.248, 0.287, 0.535], [9.821, 3.42, 7.072], [11.716, 11.16, 9.478], [0.085, 2.68, 2.781], [3.204, 8.406, 6.432], [4.369, 10.254, 5.599], [2.624, 6.275, 9.808], [5.246, 9.143, 10.009], [11.515, 5.285, 5.669], [3.299, 1.079, 9.793], [4.35, 6.905, 1.183], [7.005, 5.083, 5.226], [0.995, 5.652, 1.367], [8.323, 0.051, 11.262], [3.133, 6.639, 4.9], [7.317, 0.594, 2.751], [5.632, 3.532, 2.022], [0.22, 11.63, 11.695], [3.091, 7.846, 2.909], [9.04, 6.411, 6.993], [7.814, 2.104, 10.131], [0.232, 7.427, 2.68], [0.066, 7.89, 8.26], [10.173, 7.741, 1.707], [6.774, 7.478, 8.335], [11.168, 5.02, 9.983], [7.761, 4.757, 9.23], [3.468, 8.173, 8.755], [6.503, 3.016, 8.347], [1.14, 12.045, 4.313], [9.954, 8.514, 7.563], [7.154, 5.111, 2.972], [3.489, 3.501, 6.593], [9.012, 4.039, 0.635], [3.109, 11.486, 8.242], [4.233, 8.943, 0.002], [1.368, 7.088, 11.603], [4.334, 1.725, 5.291], [7.127, 8.867, 1.295], [10.123, 9.067, 5.313], [9.66, 9.968, 9.446], [7.937, 11.809, 6.502], [11.45, 7.313, 10.449], [10.289, 0.213, 6.501], [6.671, 1.162, 5.104], [2.18, 3.432, 11.966]]}}, "structure_relaxed_by_dft": {"cubic_cell_side_angstrom": 12.072, "positions_angstrom": {"H": [[5.453, 6.772, 8.465], [2.571, 4.525, 3.551], [3.0, 0.163, 0.66], [5.977, 2.147, 10.995], [4.156, 2.094, 0.349], [11.738, 10.353, 2.61], [10.154, 9.892, 0.007], [4.787, 6.092, 7.179], [1.877, 5.941, 5.207], [0.59, 1.221, 6.293]], "N": [[8.44, 11.16, 9.732], [8.024, 6.477, 5.565], [8.553, 9.057, 4.529], [0.044, 1.306, 3.83], [1.552, 8.61, 2.535], [6.843, 8.465, 6.903], [6.783, 8.292, 9.864], [1.06, 10.386, 0.432], [7.947, 6.186, 8.281], [1.971, 11.456, 2.907], [10.182, 5.114, 6.781], [6.026, 8.027, 4.118]], "Si": [[3.395, 0.013, 2.103], [4.838, 9.244, 3.684], [2.005, 9.331, 11.491], [7.487, 5.394, 11.459], [3.763, 4.394, 10.58], [2.181, 3.665, 2.337], [7.769, 2.73, 2.122], [6.241, 7.187, 2.564], [7.671, 7.808, 11.294], [9.456, 11.65, 2.626], [5.342, 11.101, 8.808], [4.916, 1.169, 11.511], [9.368, 5.575, 2.373], [9.872, 8.497, 11.568], [11.796, 7.471, 4.942], [6.299, 10.133, 6.918], [0.098, 4.197, 11.869], [4.755, 5.368, 5.893], [3.933, 2.157, 3.005], [10.821, 4.385, 3.698], [5.268, 4.942, 0.183], [7.687, 3.017, 6.124], [9.147, 2.852, 4.108], [5.059, 10.338, 1.625], [11.726, 10.732, 5.557], [6.445, 11.927, 0.663], [1.733, 9.774, 9.199], [10.854, 2.576, 0.755], [1.338, 1.474, 10.869], [7.42, 0.197, 8.732], [1.056, 10.203, 2.131], [1.22, 4.076, 6.72], [11.9, 2.211, 7.131], [10.43, 0.899, 4.277], [8.838, 9.404, 2.807], [0.959, 8.929, 6.312], [2.946, 0.011, 5.909], [9.736, 3.253, 9.363], [7.334, 8.029, 5.262], [4.237, 2.987, 8.756], [11.663, 1.43, 9.283], [0.876, 5.603, 8.436], [10.26, 0.31, 0.517], [9.859, 3.399, 7.033], [11.73, 11.146, 9.421], [0.069, 2.71, 2.766], [3.213, 8.429, 6.45], [4.356, 10.284, 5.619], [2.645, 6.241, 9.796], [5.239, 9.138, 10.01], [11.548, 5.302, 5.668], [3.305, 1.073, 9.75], [4.344, 6.895, 1.191], [6.984, 5.089, 5.283], [1.033, 5.664, 1.357], [8.338, 0.02, 11.237], [3.14, 6.677, 4.908], [7.329, 0.558, 2.751], [5.611, 3.529, 2.025], [0.209, 11.63, 11.64], [3.083, 7.845, 2.895], [9.06, 6.407, 6.979], [7.845, 2.128, 10.255], [0.217, 7.428, 2.672], [0.1, 7.881, 8.234], [10.122, 7.725, 1.785], [6.763, 7.436, 8.344], [11.242, 4.995, 9.948], [7.802, 4.739, 9.235], [3.472, 8.143, 8.757], [6.548, 2.961, 8.408], [1.127, 0.015, 4.32], [9.986, 8.481, 7.54], [7.093, 5.109, 3.023], [3.54, 3.532, 6.572], [8.994, 4.042, 0.666], [3.093, 11.496, 8.22], [4.228, 8.921, 0.002], [1.369, 7.093, 11.572], [4.333, 1.751, 5.276], [7.117, 8.88, 1.285], [10.134, 9.072, 5.302], [9.674, 9.98, 9.368], [7.92, 11.775, 6.481], [11.439, 7.289, 10.429], [10.251, 0.214, 6.532], [6.654, 1.141, 5.095], [2.22, 3.309, 11.975]]}}, "run_times": ["melt and quenches on learned NEPs in LAMMPS, and an anneal on PET-MAD-S 1.6, 6 runs (109 to 110 atoms): 6,757 to 14,583 s each on 4 vCPUs (AMD EPYC).", "r²SCAN+rVV10 relaxation in VASP, 6 runs (109 to 110 atoms): 649 to 1,450 s each on 16 vCPUs (AMD EPYC).", "r²SCAN response to a field in VASP, 3 runs (109 to 110 atoms): 1,205 to 3,228 s each on 16 vCPUs (AMD EPYC, Intel Xeon).", "r²SCAN+rVV10 force constants in VASP, 3 runs (109 to 110 atoms): 844 to 1,434 s each on 16 vCPUs (AMD EPYC).", "r²SCAN+rVV10 elastic constants in VASP, 6 runs (109 to 110 atoms): 748 to 2,935 s each on 16 vCPUs (AMD EPYC, Intel Xeon).", "HSE06 levels in VASP, 4 runs (109 to 110 atoms): 125 to 174 s each on 16 vCPUs (AMD EPYC).", "r²SCAN optical spectrum in VASP, 4 runs (109 to 110 atoms): 558 to 1,126 s each on 16 vCPUs (AMD EPYC).", "r²SCAN response to a field in VASP, with no result: 105 s on 16 vCPUs (AMD EPYC)."]}